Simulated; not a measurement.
{"formula": "In(OH)3", "space_group": "R-3", "property": "the gap's shift by zero-point motion and by warming, and its slope", "method": {"name": "the gap with temperature, starting from the crystal as relaxed in r²SCAN", "program": "VASP 6.6.1; our DFT code; the learned potential PET-OMAD; the learned potential PET-MAD", "settings": {"functional": "r2SCAN"}, "run_in": "r²SCAN", "by_quantity": ["band gap: r²SCAN's gap plus its shift to 300 K, by r²SCAN's harmonic phonons, and in part a learned potential's expansion of a structure that it relaxed and DFT didn't", "slope of the gap with temperature, zero-point shift of the gap: r²SCAN's harmonic phonons, and in part a learned potential's expansion of a structure that it relaxed and DFT didn't"], "in_general": "Second-order perturbation theory (Allen, Heine and Cardona, non-adiabatic) shifts the ground state's band edges by PBEsol's or r²SCAN's harmonic phonons, corrected for long polar waves. Thermal expansion comes from a learned potential, which relaxes the crystal itself, and its effect from the ground state's method. Anharmonicity, spin–orbit coupling and excitons are omitted. PBE's zero-point shifts mostly lie within 25% of measured ones (Miglio and others, 2020), and slopes are usually too gentle. A run that names no functional takes r²SCAN where the tool allows that for the crystal, and otherwise PBEsol. In our tests on 15 crystals, r²SCAN's zero-point shifts were 40% over measured ones at the median. PBEsol's shifts are ABINIT's or Quantum ESPRESSO 7.5's, with our own pseudopotentials. r²SCAN's are VASP's, from displaced supercells. Our scripts join the sums and work out α, the expansion, supercells' force constants and, outside ABINIT, the longest waves.", "caveats": ["The real crystal is cubic, with each H in one of two places at random. This is an ordered model of it."]}, "caution": "Some of these results are doubtful; see the notes after them.", "structure": {"cell": {"a": 11.324, "c": 6.859}, "sites": [["In", "3a", 0, 0, 0], ["In", "9e", 0.5, 0, 0], ["O", "18f", 0.0074, 0.1629, 0.1759], ["O", "18f", 0.0528, 0.2732, 0.6037], ["H", "18f", 0.0235, 0.5992, 0.6505], ["H", "18f", 0.0734, 0.8807, 0.7382]], "relaxed_in": "r²SCAN", "starting_structure": "a calculated one from the Materials Project"}, "values": {"zero-point_shift_of_the_gap_with_r²SCAN's_phonons_in_meV": -551, "shift_of_the_gap_at_300_K_from_the_static_crystal's_with_r²SCAN's_phonons_in_meV": -687, "change_of_the_gap_with_temperature_near_300_K_with_r²SCAN's_phonons_in_meV/K": -0.86, "change_of_the_gap_with_temperature_near_300_K_at_a_fixed_lattice_with_r²SCAN's_phonons_in_meV/K": -0.74, "zero-point_shift_of_the_gap_at_a_fixed_lattice_with_r²SCAN's_phonons_in_meV": -532, "shift_of_the_gap_at_300_K_at_a_fixed_lattice_with_r²SCAN's_phonons_in_meV": -649, "band_gap_at_300_K_with_r²SCAN's_phonons_in_eV": 2.88, "Fröhlich_coupling_α_of_the_more_strongly_coupled_carrier_with_r²SCAN's_phonons": 4.9}, "notes_on_the_results": {"notes": ["The gap with temperature, by the non-adiabatic theory of Allen, Heine and Cardona in VASP, with r²SCAN's electrons and harmonic phonons in the ground state's own cell. Relaxed again in this calculation, the atoms move by up to 0.02 Å. Between the ground state's band edges this calculation has a gap of 3.53 eV.", "At a fixed lattice, zero-point motion moves the valence edge (at the zone-boundary point k = (0, 1, 0.5)) by +317 meV and the conduction edge (at Γ) by −215, and so the gap by −532. At 300 K these are +374, −274 and −649 meV.", "For comparison, the long-range field of polar phonons alone would bind a hole by 301 meV (α = 4.9, with ⟨√m⟩² = 2.6 electron masses), and an electron by 113 meV (α = 1.8, with ⟨√m⟩² = 0.36 electron masses). That is Fröhlich's αħω, with ε∞ = 3.0, ε₀ = 7.2 and a mean polar phonon of 61 meV. The Born charges and ε∞ are by perturbation theory in our DFT code, with r²SCAN.", "The phonons' mean energy is 115 meV. The atoms' root mean square displacements along one axis at 0 and 300 K are, in pm: H 12.4 and 14.2; O 6.0 and 9.3; In 3.5 and 7.4.", "The thermal expansion is by the quasi-harmonic approximation to first order, in the learned potential PET-OMAD, on a structure that the potential relaxed and DFT didn't. Put on the ground state's own cell, it changes the volume by +0.58% at 0 K and +1.13% at 300 K, by which temperature it has changed a by +0.31% and c by +0.51%. In r²SCAN that moves the gap by −20 and −38 meV, with a slope of −0.120 meV/K near 300 K. A second learned potential, PET-MAD, gives its own expansion, likewise of a structure that it relaxed, by which the gap in r²SCAN moves by −24 and −46 meV, with a slope of −0.142 meV/K. Such potentials' expansions are typically 10 to 20% off measurement, and they often err on which axis expands more.", "In all, the gap lies −551 meV from the static crystal's at 0 K, and −687 meV at 300 K. Near 300 K it changes by −0.860 meV/K: −0.740 by vibrations and −0.120 by expansion. With r²SCAN's static gap of 3.57 eV, that leaves 2.88 eV at 300 K.", "The phonons were calculated in one supercell, of 112 atoms and with one wave vector for its electrons, and interpolated to a mesh of 12×12×12, with a correction for longer polar waves. Halving that mesh moves the shifts at 0 and 300 K by 28 and 19 meV, and the slope by 0.06 meV/K. The sum's broadening, of 20 meV, makes the polar phonons' part of the slope a tenth or two too steep."], "on_the_method": {"caveats": ["A second learned potential, PET-MAD, gives its own expansion, likewise of a structure that it relaxed, by which the gap in r²SCAN moves by −24 and −46 meV, with a slope of −0.142 meV/K. Such potentials' expansions are typically 10 to 20% off measurement, and they often err on which axis expands more."]}}, "run_times": {"this_calculation": ["Our DFT code, r²SCAN single point (28 atoms, 32 k-points): 6 s on 4 vCPUs (AMD EPYC).", "Our DFT code, r²SCAN single point, 7 runs (28 atoms, 175 k-points): 5 to 8 s each on 16 vCPUs, summing to 47 s.", "Our DFT code, r²SCAN DFPT permittivity and Born charges with their ground state (28 atoms, 32 k-points, further k-points of its own for the field's response): 30 s on 16 vCPUs (AMD EPYC).", "The learned potential PET-OMAD, relaxation, and quasi-harmonic phonons in supercells (28-atom unit cell): 4.2 min on 4 vCPUs (Intel Xeon).", "Our DFT code, r²SCAN single point with band energies, 7 runs (28 atoms, 32 k-points, bands at 27 k-points): 4 to 7 s each on 16 vCPUs, summing to 38 s.", "The learned potential PET-MAD, relaxation, and quasi-harmonic phonons in supercells (28-atom unit cell): 6.3 min on 4 vCPUs (Intel Xeon)."]}}